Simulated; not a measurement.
{"formula": "La6P2Te3S", "space_group": "C2/m", "property": "surface energy and work function", "of": {"face": "(0 0 1)", "terminations": ["La, with Te at 0.54 Å, La at 1.10 Å, P at 1.96 Å, La at 2.85 Å, Te at 3.41 Å, La at 3.96 Å and P at 4.85 Å beneath it as cut", "S, with La at 0.89 Å beneath it as cut"]}, "method": {"name": "r²SCAN+rVV10 on a slab", "program": "dft", "known_error": "In our r²SCAN tests, work functions were 0.2 eV too low on average and up to 0.7 (37 faces of 16 crystals), and five elements' mean surface energies within 21% of measurement; compounds' are untested."}, "notes": ["The surface stress is rough: in our test on one face of a metal, it went from 0.8 to 1.9 N/m with the mesh and the thickness.", "The slab's two sides differ, so its energy and stress are their means, and any pair of numbers is in the order of the terminations.", "The slab is bare and stoichiometric. A learned potential (PET-OMat) chose its cut and starting positions, from which r²SCAN+rVV10 relaxed it, with its middle held. A reconstruction may have been missed, and no other thickness was tried.", "The values leave out spin–orbit coupling."], "values": {"mean_surface_energy_J_per_m2": 1.1, "work_function_eV": [3.11, 3.47], "mean_tensile_surface_stress_averaged_over_directions_N_per_m": 0.4, "outer_atoms_move_out_from_slab_middle_A": [{"La": -0.14}, {"S": -0.26}]}, "structure": {"cell": {"a": 19.37, "b": 4.34, "c": 8.921, "beta": 105.58}, "sites": [["La", "4i", 0.1597, 0, 0.6036], ["La", "4i", 0.1744, 0, 0.0643], ["La", "4i", 0.4916, 0, 0.268], ["P", "4i", 0.3337, 0, 0.1677], ["Te", "2a", 0, 0, 0], ["Te", "4i", 0.3336, 0, 0.6662], ["S", "2c", 0, 0, 0.5]], "relaxed_in": "r²SCAN+rVV10", "starting_structure": "a calculated one from the Alexandria database", "slab": {"atoms": 24, "thickness_A": 17.2, "surface_cell": {"a": 4.34, "b": 9.93, "gamma": 77.4}}}, "ground_state": {"method": "r²SCAN+rVV10", "program": "dft", "energy_above_hull_meV_per_atom": 1, "magnetic_order": "none"}, "notes_on_the_results": {"notes": ["The cut breaks 9.5 La–Te (3.27 Å) and 7.1 La–S (2.97 to 2.98 Å) bonds per nm², for the two new faces together.", "Another cut of this face gives 1.09 J/m²."]}, "run_times": {"this_property": ["The learned potential PET-OMat, first guess at the structure, which DFT may not use (12 atoms): 7 s on 4 vCPUs (Intel Xeon).", "The learned potential PET-OMat, screening and relaxations of candidate slabs, 3 runs (at most 112 atoms): from 30 s (1 face) to 4.4 min (16 faces) on 16 vCPUs, summing to 5.6 min.", "r²SCAN+rVV10 relaxation in a fixed cell, 5 runs (cell with vacuum): from 45 s (24 atoms, 45 k-points, 4 steps) to 2.4 min (24 atoms, 36 k-points, 4 steps) on 16 vCPUs, summing to 7.7 min.", "r²SCAN+rVV10 single point, 9 runs: from 69 s (12 atoms, 624 k-points) to 3.0 min (48 atoms, 39 k-points, cell with vacuum) on 16 vCPUs, summing to 15 min.", "Together these used 7.6 vCPU-hours.", "These runs were for 5 cuts of its faces together."]}}